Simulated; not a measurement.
{"formula": "Al2SnO(BO3)2", "space_group": "R32", "property": "orbital make-up of the electronic states", "method": {"name": "r²SCAN, with Löwdin's projections of the states", "program": "our DFT code", "known_error": "In our tests on 61 crystals, our DFT code and VASP agreed within 0.05 eV on a centre and 1 point on a share nine times in ten, but another choice of orbitals often changes a share by 10 to 60% of itself, and typically moves a centre by 0.1 eV, or by 0.3 for an early metal's d and 0.7 for a metal's p."}, "notes": ["Our DFT code projects the states on free atoms' orbitals, made orthogonal by Löwdin's method, and our own script averages over energy, so counts and shares are approximate.", "A shell's centre is the mean energy of the middle 80% of its filled states, over all its element's atoms, and its marks are the means around their 10% and 90% points. Its count includes its share of the bonds, so a formally empty shell has one too.", "What a shell has below the lowest energy that is counted, as in the 2s bands of N, O and F, is left out, so its count can be short.", "Energies are from the valence-band top, and states are counted down to −12 eV, or −17 for Sn 5s. A shell may have gaps between its marks, so its centre is a mean and needn't be a level. Weight in a distant band can pull a mark far out, and the centre too.", "The shares of the highest filled and the lowest empty state are means over any states that are degenerate with them. Those within 0.3 eV can differ, since a flatter band nearby can outweigh that state.", "The rest of the states lies in shells that aren't named, such as most elements' outer s, or in no orbital, as between the atoms.", "These states are calculated without spin–orbit coupling, which would split Sn 5p.", "The remaining notes are on the crystal's structure and ground state.", "The gap in r²SCAN is typically 20 to 30% too narrow, by our tests."], "values": {"filled_shells": {"Al 3p": {"electrons_per_atom": 0.7, "centre_eV": -4.24, "lower_mark_eV": -7.2, "upper_mark_eV": -1.1}, "Sn 5s": {"electrons_per_atom": 1.9, "centre_eV": -3.42, "lower_mark_eV": -7.0, "upper_mark_eV": 0.0}, "Sn 5p": {"electrons_per_atom": 0.8, "centre_eV": -3.9, "lower_mark_eV": -6.1, "upper_mark_eV": -2.2}, "B 2p": {"electrons_per_atom": 1.0, "centre_eV": -5.53, "lower_mark_eV": -6.9, "upper_mark_eV": -3.4}, "O 2p": {"electrons_per_atom": 5.1, "centre_eV": -3.58, "lower_mark_eV": -7.0, "upper_mark_eV": -1.1}}, "shares_within_0.3_eV_of_the_valence_band_top_percent": {"O 2p": 56, "Sn 5s": 36, "Al 3p": 1, "B 2p": 1, "the rest": 5}, "shares_within_0.3_eV_of_the_conduction_band_bottom_percent": {"Sn 5p": 69, "O 2p": 10, "Al 3p": 4, "B 2p": 2, "Sn 5s": 1, "the rest": 15}, "shares_of_the_highest_filled_state_percent": {"O 2p": 60, "Sn 5s": 35, "B 2p": 1, "Al 3p": 1, "the rest": 4}, "shares_of_the_lowest_empty_state_percent": {"Sn 5p": 70, "O 2p": 8, "Al 3p": 3, "B 2p": 2, "the rest": 16}}, "structure": {"cell": {"a": 4.888, "c": 24.153}, "sites": [["Al", "6c", 0, 0, 0.4305], ["Sn", "3a", 0, 0, 0], ["B", "6c", 0, 0, 0.2648], ["O", "3b", 0, 0, 0.5], ["O", "18f", 0.0306, 0.6147, 0.9335]], "relaxed_in": "r²SCAN", "starting_structure": "a calculated one from the Open Quantum Materials Database"}, "ground_state": {"method": "r²SCAN", "program": "our DFT code", "energy_above_hull_meV_per_atom": 118, "magnetic_order": "none"}, "run_times": {"this_property": ["Our DFT code, r²SCAN single point with density of states (12 atoms, 6×6×6 k-mesh, 13×13×13 k-mesh for the density of states): 22 s on 16 vCPUs (AMD EPYC)."]}}